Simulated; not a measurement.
{"formula": "TlPmMgBr6", "space_group": "P-31c", "property": "band gap", "method": {"name": "HSE06, without phonons or spin–orbit coupling, but for the values that name the coupling", "program": "our DFT code"}, "notes": ["Real 4f levels can lie within the gap, and absorb light below it.", "In our tests on five halides of Tl or Pb, HSE06's gap with the coupling was 0.4 to 1.0 eV narrower than the measured one.", "The remaining notes are on the crystal's structure and ground state.", "Pm is calculated as trivalent, with its 4f electrons held in the core, so their moment and levels are left out. Its PAW file is pslibrary's, regenerated with an added f projector that was set by agreement with VASP.", "The ground state's values with spin–orbit coupling are our DFT code's without it, plus the changes that VASP finds in r²SCAN, since our DFT code can't add it with our PAW files that hold 4f electrons in the core."], "values": {"band_gap_eV": 4.29, "gap_type": "direct", "valence_top_at": "Γ", "conduction_bottom_at": "Γ", "least_direct_gap_eV": 4.29, "band_gap_with_spin_orbit_eV": 4.22, "least_direct_gap_with_spin_orbit_eV": 4.22}, "structure": {"cell": {"a": 7.203, "c": 13.776}, "sites": [["Tl", "2b", 0, 0, 0], ["Pm", "2c", "1/3", "2/3", 0.25], ["Mg", "2d", "2/3", "1/3", 0.25], ["Br", "12i", 0.0199, 0.3829, 0.6342]], "relaxed_in": "r²SCAN+rVV10", "starting_structure": "a calculated one from the Alexandria database"}, "ground_state": {"method": "r²SCAN+rVV10", "program": "our DFT code", "energy_above_hull_meV_per_atom": 63, "band_gap_eV": 3.75, "band_gap_with_spin_orbit_eV": 3.68, "magnetic_order_without_4f_moments": "none"}, "notes_on_the_results": {"notes": ["The gap with spin–orbit coupling is HSE06's, less the 0.07 eV that the coupling takes from the gap in VASP's r²SCAN on this structure. That is only an estimate. The least direct gap with it is estimated in the same way. The coupling can't be added in our DFT code, since our PAW files with 4f electrons in the core are only scalar-relativistic."], "on_the_method": {"known_error": "In our tests on ten ionic halides to which it gave 4 to 6 eV, HSE06 was 1.1 to 2.6 eV narrower than the measured band gap."}}, "run_times": {"this_property": ["Our DFT code, HSE06 single point with band energies (18 atoms, 12 k-points, bands at 4 k-points): 2.0 min on 16 vCPUs (AMD EPYC)."]}}